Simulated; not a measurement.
{"formula": "Ag2FeGaO4", "space_group": "P-3m1", "property": "altermagnetism and spin splitting", "method": {"name": "r²SCAN+U (U = 2.5 eV on Fe)", "program": "dft", "known_error": "Its classing of a given order agreed with a second analysis for all 137 antiferromagnets in our tests, so it is as sure as the calculated order and structure."}, "notes": ["These values belong to the calculated collinear order, which may well not be the real one, and another order would have others.", "The remaining notes are on the crystal's structure and ground state.", "In our tests on oxides, the gap in r²SCAN with a U missed measured ones by 0.5 eV on average, and was about as often too wide as too narrow.", "r²SCAN+U can choose the wrong magnetic order, or give one to a crystal that really has none."], "values": {"is_altermagnet": false, "largest_spin_moment_within_a_sphere_μB": 3.99}, "structure": {"cell": {"a": 3.012, "c": 12.442}, "sites": [["Ag", "2d", "1/3", "2/3", 0.2512], ["Fe", "1a", 0, 0, 0], ["Ga", "1b", 0, 0, 0.5], ["O", "2d", "1/3", "2/3", 0.0834], ["O", "2d", "1/3", "2/3", 0.4201]], "relaxed_in": "r²SCAN+U (U = 2.5 eV on Fe)", "starting_structure": "a calculated one from the Open Quantum Materials Database"}, "ground_state": {"method": "r²SCAN+U", "program": "dft", "energy_above_hull_meV_per_atom": 2, "magnetic_order": "antiferromagnetic"}, "notes_on_the_results": {"notes": ["In the calculated order, spins are opposed in 1/3 of the Fe–Fe pairs at 3.01 Å. The real crystal's pattern can be another.", "It isn't an altermagnet, since a translation takes one spin's atoms to the other's, which makes the two spins' bands the same at every k-point. None of the orders that were searched is one."]}}